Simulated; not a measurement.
{"formula": "Li2IrO3", "space_group": "C2/m", "property": "the optical frequencies, with the atoms that move in each", "method": {"name": "lattice dynamics at Γ, starting from the crystal as relaxed in revPBE", "program": "our DFT code", "run_in": "revPBE", "as_run": ["Our DFT code calculated the vibrations at Γ by perturbation theory in revPBE, for the relaxed crystal."], "in_general": "The harmonic frequencies at the zone centre of the primitive cell are calculated in the ground state's own method and magnetic order, for a metal or an insulator. They leave out the longitudinal shift, anharmonicity and the rest of the zone, so they can't show that a crystal is stable. Against 15 or more crystals' measurements, r²SCAN's and HSE06's highest frequency was typically 2 or 3% off, more if soft. Our DFT code gives the force constants, or VASP the forces on displaced atoms, from which our own scripts take them. The scripts impose the crystal's symmetry and the acoustic sum rule, and find the modes."}, "notes": ["Our DFT code calculated the vibrations at Γ by perturbation theory in revPBE, for the relaxed crystal."], "caution": "Some of these results are doubtful; see the notes after them.", "values": {"lowest_optical_vibration_at_Γ_in_cm⁻¹": -32, "highest_vibration_at_Γ_without_the_longitudinal_shift_in_cm⁻¹": 637}, "structure": {"cell": {"a": 5.383, "b": 8.557, "c": 5.292, "beta": 110.77}, "sites": [["Li", "2a", 0, 0, 0], ["Li", "2d", 0, 0.5, 0.5], ["Li", "4g", 0, 0.3372, 0], ["Ir", "4h", 0, 0.1554, 0.5], ["O", "4i", 0.2555, 0, 0.7604], ["O", "8j", 0.2561, 0.1752, 0.283]], "relaxed_in": "revPBE", "starting_structure": "a calculated one from the Open Quantum Materials Database"}, "notes_on_the_results": {"notes": ["Optical vibrations at Γ in cm⁻¹, each with the element that has the largest share of its kinetic energy: 32i (95% Li), 137 (50% Ir), 174 (93% Li), 201 (52% Li), 204 (95% Li), 208 (87% Ir), 214 (67% O), 231 (94% O), 239 (92% Ir), 272 (48% O), 286 (92% O), 294 (65% Li), 316 (87% Li), 317 (73% Li), 350 (84% Li), 354 (83% O), 369 (75% Li), 378 (95% Li), 397 (81% Li), 398 (100% O), 433 (74% Li), 444 (93% O), 458 (71% O), 464 (73% O), 481 (92% O), 493 (99% O), 497 (98% O), 499 (92% O), 508 (77% O), 524 (95% O), 546 (94% O), 605 (89% O), 637 (99% O). In a polar crystal these are the transverse frequencies.", "The lowest frequency is too near zero to tell whether the crystal would distort, since for such a vibration a real one under 54 cm⁻¹ can't be told from an imaginary one.", "By site, the lowest vibration's kinetic energy is 68% Li3 and 24% Li1.", "With an imaginary vibration, no element's frequency in step with its copies is given, nor the root mean square of all."], "on_the_method": {"caveats": ["The lowest frequency is too near zero to tell whether the crystal would distort, since for such a vibration a real one under 54 cm⁻¹ can't be told from an imaginary one."]}}, "run_times": {"this_calculation": ["Our DFT code, revPBE DFPT Γ-point phonons with their ground state, 2 runs (12 atoms): 24 s (384 k-points) and 56 s (1,452 k-points) on 16 vCPUs (AMD EPYC)."]}}